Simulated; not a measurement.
{"formula": "BaRh2Si", "space_group": "Pmmn", "property": "Bader charges", "method": {"name": "r²SCAN, with Bader's analysis of the density", "program": "our DFT code", "known_error": "In our tests on over 100 crystals, our DFT code's and VASP's mean charges of an element differed by 0.01 e in the median, and by about 0.3 e at most, in perchlorates, where our DFT code's match a calculation with all the electrons."}, "notes": ["A Bader charge is not an oxidation state: in a salt it's usually smaller, and in an alloy it also counts how the atoms share the space.", "Our own script averages the atoms' charges, and gives any maximum of the density on a bond between two like atoms of a non-metal or metalloid to those atoms.", "Electrons between the atoms, as in an electride, count as an atom's unless the density has a maximum there."], "structure": {"origin_choice": 2, "cell": {"a": 4.043, "b": 6.167, "c": 6.741}, "sites": [["Ba", "2a", 0.25, 0.25, 0.1258], ["Rh", "4e", 0.25, 0.0323, 0.637], ["Si", "2b", 0.25, 0.75, 0.3853]], "relaxed_in": "r²SCAN", "starting_structure": "a calculated one from the Alexandria database"}, "values": {"mean_charges_e": {"Ba": 1.13, "Rh": -0.86, "Si": 0.58}, "mean_basin_volumes_Å3": {"Ba": 26.8, "Rh": 21.2, "Si": 14.8}}, "ground_state": {"method": "r²SCAN", "program": "our DFT code", "energy_above_hull_meV_per_atom": 57, "magnetic_order": "none"}, "run_times": {"this_property": ["Our DFT code, r²SCAN single point with Bader charges (8 atoms, 480 k-points): 30 s on 4 vCPUs (AMD EPYC)."]}}